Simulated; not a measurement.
{"formula": "Sc4RhAgAu2", "space_group": "R-3m", "property": "Mössbauer parameters", "of": {"nucleus": "197Au"}, "method": {"name": "r²SCAN", "program": "dft", "known_error": "Those of linear gold(I) were 11 to 38% too small, and those of square-planar gold(III) up to 1.9 mm/s off, most of all where the measured one is near zero."}, "notes": ["Spin–orbit coupling is left out, which can move the gradients at and beside Au. In our tests it moved some heavy elements' by next to nothing, and Bi's in Bi₂Se₃ by over half.", "The line was fitted to shifts from −1.47 to +2.45 mm/s, so one outside that range may be further off."], "structure": {"cell": {"a": 4.739, "c": 23.184}, "sites": [["Sc", "6c", 0, 0, 0.1196], ["Sc", "6c", 0, 0, 0.3705], ["Rh", "3a", 0, 0, 0], ["Ag", "3b", 0, 0, 0.5], ["Au", "6c", 0, 0, 0.2462]], "relaxed_in": "r²SCAN", "starting_structure": "a calculated one from the Alexandria database"}, "values": {"sites": {"Au": {"isomer_shift_mm_per_s": null, "quadrupole_splitting_mm_per_s": 0.02}}}, "ground_state": {"method": "r²SCAN", "program": "dft", "energy_above_hull_meV_per_atom": 32, "magnetic_order": "none"}, "notes_on_the_results": {"notes": ["The parameters are for atoms at rest. Velocities are for the γ ray of 77.3 keV. The splitting has the sign of eQVzz, for the ground level's tabulated quadrupole moment Q of +547 mb (Stone, IAEA, INDC(NDS)-0833, 2021).", "At Au the isomer shift comes out as +5.83 mm/s.", "At Au, a coarser mesh of k-points changes the quadrupole splitting by 0.01 mm/s.", "So its gradient, in 10²¹ V/m², isn't given as a value: Vzz = +0.160 along c (towards a neighbouring Sc) and η = 0.", "By Löwdin's projections in the DFT code, Au's d orbitals hold 9.58 electrons, and dxy + dx²−y² − (dxz + dyz)/2 − dz² is 0.00, with z along the axis of Vzz. These counts move charge from anions to cations, so they compare only between sites with like neighbours, and to about 0.03 electron. A positive imbalance makes Vzz more positive, but uneven p orbitals, which aren't counted, often outweigh it.", "The isomer shift is against a source in Pt, from the density at the nucleus by a straight line that is fitted to the measured shifts of 12 sites. It misses those by nearly a fifth of their range, so the shift isn't given as a value."]}, "run_times": {"this_property": ["r²SCAN single point with electric field gradients (8 atoms, 2,916 k-points): 2.0 min on 4 vCPUs (Intel Xeon).", "r²SCAN single point with electric field gradients on a coarser k-mesh as a check (8 atoms, 1,372 k-points): 38 s on 4 vCPUs (Intel Xeon).", "r²SCAN single point (8 atoms, 784 k-points): 23 s on 4 vCPUs (AMD EPYC).", "Together these used 12 vCPU-minutes."]}}